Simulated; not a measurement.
{"step": "HfHCl* → HfH* + Cl*", "face": "HfN(100)", "about": "Part of a network of reactions for the thermal atomic layer deposition of HfN on itself. The slab was cut from the crystal at rev-vdW-DF2's lattice (a = 4.529 Å), and is 6.9 Å thick, with its lowest 50% of atoms held and Hf and N outermost. In rev-vdW-DF2 it had the lowest surface energy of 6 endings with the film's own formula, of 6 low-index faces that aren't polar, each in its smallest cell. In rev-vdW-DF2's tests of this slab with Cl, CO and an adatom, a finer k-mesh than the energies' moved an energy of adsorption by up to 0.02 eV (1.1%), a wider cell (where the site was the same) by 0.01 eV (0.6%), and more held layers by 0.07 eV (3.0%), where the percentages are of those energies' mean size. Its low work function can bring the program's warning of density in the vacuum, but 7.5 Å more vacuum moved the energies of NH₃, NH₂ and Br by at most 0.001 eV (0.1% of their binding). Vibrations are taken on a rigid slab, so by the reduced mass the stretch of a bond to one of its N, other than H's, can be a quarter or more too low.", "method": "Plane-wave PAW DFT in our DFT code. rev-vdW-DF2 made the structures and vibrations, from starts that learned potentials proposed, and r²SCAN+rVV10, optB88-vdW and RPBE are single points on those structures. optB88-vdW is close kin to rev-vdW-DF2, so their agreement shows little, and RPBE has no dispersion, so it binds large fragments too weakly. A star marks what is adsorbed. Each fragment is alone in its cell on a clean face, where a film that grows is crowded and rough. Energies are electronic, with no zero-point energy unless they say so. The slab is Hf40N40, with its lowest 40 atoms held, in a cell of 1.03 nm² by 22.5 Å, with a dipole correction. Its k-mesh is 2×2 shifted for structures and 3×3 for energies, which are extrapolated from a Gaussian smearing of 0.2 eV. Each energy had a search for lower electronic states. rev-vdW-DF2's also tested for a magnet, and the other methods have spin only where it found one. Wavenumbers are with the slab held still, so by the reduced mass the stretch of a bond to one of its atoms is too low, by up to about half where that atom is much the lighter. Reactants and products are each at their lowest found, and apart, from runs that aren't among those timed here. Atoms count as bonded within 1.22 times the sum of their covalent radii plus 0.1 Å, and hollows of different stacking aren't told apart.", "search": "The learned potential PET-MAD began 18 scans and 40 guesses with the bonds half made, and refined the lowest, which it also tried at 24 other places. Another learned potential climbed from 32 copies of the lowest tops. DFT tried 2 of the lowest paths, and a lower one may exist. Moves between sites and conformers are taken to be faster than the step. One calculator jumped between all these structures, which is the likely cause of any warning on its trajectory's energy.", "known_errors": ["Against 15 barriers of small molecules on Ru, Rh, Ir and NiAl, derived from measurements (three are those of functionals that match molecular beams, one of them RPBE), the mean absolute error was 0.41 eV (46% of the mean size) in rev-vdW-DF2, 0.50 (55%) in r²SCAN+rVV10, 0.35 (39%) in optB88-vdW and 0.16 (18%) in RPBE. On average rev-vdW-DF2 put the 7 from the gas 0.56 eV (77%) too low, the 5 splittings on the surface 0.29 eV (31%) too low and the 3 recombinations 0.28 eV (22%) too high. In rev-vdW-DF2, 29 differences between them of over 0.2 eV (0.87 on average) were 58% off, and 86% had the right sign. So rev-vdW-DF2 missed our pass mark (0.2 eV and 25%, with differences under 50% off and 85% right in sign). RPBE met it. Trends between faces are barely tested. No measured case had a halogen, a precursor or a large ligand, or was on Mo or a silicide.", "In all 26 whole reactions that were checked against tabulated enthalpies (of metal halides, carbonyls and RuO₄), all four methods put the way from the gaseous precursor to the film too far uphill, by a mean 1.6 to 1.9 eV a molecule (47% to 57% of the mean size). Their spread doesn't show this error, and how it's shared among the steps is unknown.", "A random 162 steps were searched again on PET-MAD alone, about three times as hard and from another seed. In rev-vdW-DF2 its top was over 0.1 eV lower (about 14% of a typical barrier) in 24, and that much higher in 11. Only 10 of the lower ones were converged saddles that lead to the products, and those were at most 0.5 eV lower.", "As a test of the program alone, VASP made r²SCAN+rVV10 single points on the same structures for 1099 steps of smaller fragments without spin. Its barriers differed from our DFT code's by a mean 0.004 eV (0.6% of their mean size), and by at most 0.03."], "outcome": "The top is a saddle that was converged on DFT's forces, with a negative curvature along its mode. DFT relaxations from its two sides gave the structures before and after it. Those could stop at 0.05 eV/Å, so either may be a shelf and no true minimum.", "top_above_the_reactants_eV": {"rev-vdW-DF2": 1.12, "r²SCAN+rVV10": 1.14, "optB88-vdW": 1.06, "RPBE": 1.09, "range": "0.08 eV, 7% of their mean size (0.08 eV without RPBE)"}, "reaction_energy_eV": {"rev-vdW-DF2": 0.94, "r²SCAN+rVV10": 0.8, "optB88-vdW": 0.87, "RPBE": 0.76, "range": "0.18 eV, 21% of their mean size (0.14 eV without RPBE)", "signs": "agree"}, "rates": {"about": "By transition-state theory, at kT/h over the highest in free energy of the top and the two sides, with no tunnelling, diffusion or count of equivalent paths. Where two fragments meet, a constant is per site, and is to be multiplied by both coverages. The adsorbate's atoms vibrate harmonically on a rigid slab, with imaginary modes and those under 50 cm⁻¹ raised to that, which understates the entropy of what is loosely bound.", "°C": [200, 300, 400], "forward": {"rev-vdW-DF2_zero_point_change_to_the_top_eV": -0.01, "rev-vdW-DF2_prefactor_over_the_top_at_300_°C_per_s": "3.7e+12", "log10_rate_constant_per_s": {"rev-vdW-DF2": [0.8, 2.8, 4.3], "r²SCAN+rVV10": [0.5, 2.7, 4.1], "optB88-vdW": [1.3, 3.3, 4.7], "RPBE": [1.0, 3.1, 4.5], "range": [0.8, 0.6, 0.6], "range_without_RPBE": [0.8, 0.6, 0.6]}}, "backward": {"rev-vdW-DF2_zero_point_change_to_the_top_eV": 0.0, "rev-vdW-DF2_prefactor_over_the_top_at_300_°C_per_s": "1.3e+12", "log10_rate_constant_per_s": {"rev-vdW-DF2": [10.2, 10.5, 10.8], "r²SCAN+rVV10": [8.5, 9.2, 9.6], "optB88-vdW": [10.0, 10.4, 10.6], "RPBE": [8.5, 9.2, 9.6], "range": [1.7, 1.3, 1.2], "range_without_RPBE": [1.7, 1.3, 1.2]}}}, "in_rev-vdW-DF2": {"apart": {"HfHCl*": "Hf to 4 Hf and 1 N; Cl to 1 Hf; H to 1 Hf", "HfH*": "Hf to 4 Hf and 1 N; H to 1 Hf", "Cl*": "Cl to 1 Hf"}, "along_the_path": {"before": {"eV_against_the_top_on_the_structures_mesh": -1.09, "parting_Hf1–Cl2_Å": 2.47, "bonded": "Hf to 4 Hf and 1 N; Cl to 1 Hf; H to 1 Hf"}, "top": {"eV_against_the_top_on_the_structures_mesh": 0.0, "parting_Hf1–Cl2_Å": 3.92, "bonded": "Hf to 4 Hf and 1 N; Cl to 2 Hf; H to 1 Hf"}, "after": {"eV_against_the_top_on_the_structures_mesh": -0.12, "parting_Hf1–Cl2_Å": 4.96, "bonded": "Hf to 4 Hf and 1 N; Cl to 1 Hf; H to 1 Hf"}}, "at_the_top": {"bonds_to_the_slab_Å": {"Hf1–N(s)": [2.09], "Hf1–Hf(s)": [3.05, 3.05, 3.12, 3.12], "Cl2–Hf(s)": [2.6, 3.07], "H3–Hf(s)": [2.0]}, "own_bonds_Å": {"Hf1–H3": 1.94}, "bader_charge_e": -0.68, "bader_charges_e": {"Hf1": 0.67, "Cl2": -0.75, "H3": -0.6}, "work_function_eV": {"clean": 2.87, "with_it": 3.3}, "d_band_centre_of_the_bonded_atoms_when_clean_eV": 1.44, "largest_move_of_a_slab_atom_Å": 0.17, "wavenumbers_cm-1": "40i 68 81 110 149 216 520 1080 1399", "structure_Å": "Hf1 0.00 0.00 2.02; Cl2 3.89 -0.39 2.35; H3 -1.76 0.80 1.93; Hf(s) -1.06 -2.10 -0.02; Hf(s) 0.99 2.01 -0.04; Hf(s) -2.13 0.99 -0.03; Hf(s) 2.03 -1.04 0.00; N(s) -0.07 -0.03 -0.06; Hf(s) 4.97 -0.05 0.00"}}, "run_times": ["a search for a fragment's poses with the learned potential PET-MAD (83 atoms): 123 s on 16 vCPUs (AMD EPYC).", "a search for a step's saddles with the learned potential PET-MAD (83 atoms): 458 s on 16 vCPUs (Intel Xeon).", "rev-vdW-DF2 search for a saddle and its ends in our DFT code, with the learned potential PET-MAD choosing the steps (83 atoms): 755 s on 16 vCPUs (AMD EPYC).", "rev-vdW-DF2 relaxation of a slab in our DFT code (80 atoms): 41 s on 16 vCPUs (AMD EPYC).", "rev-vdW-DF2 single point on a slab in our DFT code, with a search for lower electronic states, 3 runs (80 to 83 atoms): 29 to 1,457 s each on 16 vCPUs (AMD EPYC, Intel Xeon).", "r²SCAN+rVV10 single point on a slab in our DFT code, with a search for lower electronic states, 2 runs (80 to 83 atoms): 399 to 549 s each on 16 vCPUs (Intel Xeon).", "optB88-vdW single point on a slab in our DFT code, with a search for lower electronic states, 2 runs (80 to 83 atoms): 164 to 202 s each on 16 vCPUs (Intel Xeon).", "RPBE single point on a slab in our DFT code, with a search for lower electronic states, 2 runs (80 to 83 atoms): 51 to 62 s each on 16 vCPUs (AMD EPYC).", "searches for saddles and their ends with a learned potential, and not DFT (83 atoms): 18 s on one shared H100.", "rev-vdW-DF2 force constants of an adsorbate by finite differences in our DFT code (83 atoms): 385 s on 16 vCPUs (AMD EPYC)."]}